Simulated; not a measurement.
{"formula": "Sr2Ag3Au", "space_group": "Fmmm", "property": "optical response and colour of a metal", "method": {"name": "r²SCAN", "program": "dft", "known_error": "In our tests on 21 metals, its reflectance near 633 nm missed the measured one by 4 percentage points in the median, but by 19 to 28 in copper, TiN and AuAl₂, and in an earlier test by 38 in VN."}, "notes": ["The spectrum is that of independent particles, without local fields or spin–orbit coupling. The free electrons' damping isn't calculated, but taken as 0.1 eV. The transitions between bands are smeared by 0.1 eV, and their lifetimes, which would smooth peaks and dips, are left out.", "A reflectance is a flat surface's at normal incidence, and the colour is that of its mirror reflection in daylight. They and ε are means over polarisations. The film is free-standing and has that mean ε, and the sunlight is AM1.5G. The sphere is far smaller than the wavelength, and a value for a range is a mean over photon energy.", "r²SCAN puts the filled d bands of Ag too high, so any transitions from them begin too low, in a true metal by some tenths of an eV.", "The lowest plasmon is taken as the first energy at which ε₁ rises through zero with an ε₂ under 2, or under 5 if that zero is sharp. The strongest peak of energy loss can lie far higher."], "caution": "The crystal's structure or ground state is in some doubt; see the notes after the results.", "values": {"unscreened_plasma_energy_of_free_electrons_eV": 4.61, "least_unscreened_plasma_energy_over_polarisations_eV": 3.99, "polarisation_of_plasmon_and_onset": "along c", "lowest_plasmon_eV": 7.87, "interband_onset_eV": null, "reflectance_percent": {"450 nm": 59, "550 nm": 59, "633 nm": 57, "650 nm": 56}, "permittivity_at_633_nm": {"ε1": -6.6, "ε2": 12}, "interband_ε2": {"0.5 eV": 44, "0.75 eV": 16, "1 eV": 7.0, "1.25 eV": 9.4, "1.5 eV": 19, "2 eV": 11, "3 eV": 5.7, "5 eV": 3.8}, "plasmonic_quality_−ε1/ε2_at_633_nm": 0.55, "colour_CIELAB": {"L*": 81, "a*": -2, "b*": 0, "C*": 2}, "sunlight_absorbed_by_an_opaque_piece_percent": 37, "daylight_through_a_10_nm_film_percent": 38, "width_of_hyperbolic_range_eV": 0.0, "absorption_of_a_small_sphere_in_water_um2_per_um3": {"400 to 700 nm": 30, "700 to 1350 nm": 10}, "mean_interband_ε2_from_800_to_2500_nm": 16}, "structure": {"cell": {"a": 8.055, "b": 9.507, "c": 16.456}, "sites": [["Sr", "8f", 0.25, 0.25, 0.25], ["Sr", "8g", 0.2473, 0, 0], ["Ag", "8i", 0, 0, 0.3342], ["Ag", "16m", 0, 0.2485, 0.417], ["Au", "8i", 0, 0, 0.1667]], "relaxed_in": "r²SCAN", "starting_structure": "a calculated one from the Alexandria database"}, "ground_state": {"method": "r²SCAN", "program": "dft", "energy_above_hull_meV_per_atom": 15, "magnetic_order": "none"}, "notes_on_the_results": {"notes": ["The free electrons' plasma energy is 4.61 eV (4.0 along a, 4.8 along b and 5.0 along c). The plasmon is given for light polarised along c, where the crystal conducts best. That polarisation's ε₁ first rises through zero at 1.29 eV, but with an ε₂ of 15 that is too damped to count as a plasmon. The lowest zero that is sharp, or has little loss, is the plasmon at 7.87 eV. By axis, the lowest plasmons are: 7.58 eV (a zero at 1.56 eV is too damped) along a, 7.84 eV (a zero at 1.35 eV is too damped) along b and 7.87 eV (a zero at 1.29 eV is too damped) along c.", "Up to 8 eV, the mean ε₂ of the transitions between bands has local peaks of 19 at 1.5 eV and 4.2 at 4.7 eV. For light polarised along c, the ε₂ of the transitions between bands is already over 1 at 0.3 eV, the lowest energy that is looked at, so no onset is given. A clear window, in which it stays under 1 just above the plasmon, is looked for only where the plasmon lies under 5 eV.", "At 633 nm, by axis, ε is 4.8 + 7.9i along a, −12 + 15i along b and −12 + 13i along c. Depending on the polarisation, it reflects 32% along a, 69% along b and 69% along c, a contrast of 38 points by the unrounded values.", "Between 0.5 and 5 eV, a small sphere of it in water absorbs with its most prominent peak at 3.32 eV, where its cross-section for each volume is 118 μm² per μm³ and ε is −3.0 + 2.0i for the polarisation that absorbs most. The sphere's plasmon needs ε₁ near −3.5 and a small ε₂.", "From 4.66 eV to 6.71 eV, ε₁ is negative for one polarisation and positive for another, and that is the widest of several such stretches. But to count as hyperbolic it has to be larger in size than ε₂ in both, and no such range is 0.05 eV wide. Within that stretch it comes nearest at 5.19 eV, where ε is 0.85 + 3.7i along a, −0.80 + 3.5i along b and −0.73 + 3.6i along c.", "The remaining notes are on the crystal's structure and ground state.", "Another structure of this formula, one from Alexandria in space group Cm, lies 13 meV per atom below the crystal."]}, "run_times": {"this_property": ["r²SCAN single point with independent-particle optics (12 atoms, 192 k-points, 48-point k-mesh for the optics, 205 bands, k·p interpolation between the k-points): 2.9 min on 4 vCPUs (Intel Xeon)."]}}